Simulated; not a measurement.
{"formula": "La4Pt2In5", "space_group": "P2/m", "property": "orbital make-up of the electronic states", "method": {"name": "r²SCAN, with Löwdin's projections of the states", "program": "our DFT code", "known_error": "In our tests on 61 crystals, our DFT code and VASP agreed within 0.05 eV on a centre and 1 point on a share nine times in ten, but another choice of orbitals often changes a share by 10 to 60% of itself, and typically moves a centre by 0.1 eV, or by 0.3 for an early metal's d and 0.7 for a metal's p."}, "notes": ["Our DFT code projects the states on free atoms' orbitals, made orthogonal by Löwdin's method, and our own script averages over energy, so counts and shares are approximate.", "A shell's centre is the mean energy of the middle 80% of its filled states, over all its element's atoms, and its marks are the means around their 10% and 90% points. Its count includes its share of the bonds, so a formally empty shell has one too.", "Energies are from the Fermi level, and states are counted down to −12 eV, or −17 for La 5d, In 5s and In 5p. A shell may have gaps between its marks, so its centre is a mean and needn't be a level. Weight in a distant band can pull a mark far out, and the centre too.", "Densities of states are of both spins, and are converged to about 5%, except beside narrow peaks and in dips. Those at the Fermi level are averaged over about 0.1 eV, so beside a steep edge they take in its tail.", "The rest of the states lies in shells that aren't named, such as most elements' outer s, or in no orbital, as between the atoms. Most metals' empty p shells aren't projected on, so their neighbours' counts and shares take in part of that weight.", "The d shell of La is wide enough to take in part of the neighbours' states, so its weight in the filled states and at the Fermi level can be too high.", "The f shell of La is empty in the free atom, so its count is mixed in from other states, and its weight in the filled states and at the Fermi level depends much on the projection.", "These states are calculated without spin–orbit coupling, which would split In 5p and Pt 5d."], "structure": {"cell": {"a": 7.918, "b": 3.828, "c": 10.057, "beta": 94.46}, "sites": [["La", "2m", 0.2672, 0, 0.5539], ["La", "2m", 0.332, 0, 0.1412], ["Pt", "2n", 0.4286, 0.5, 0.3603], ["In", "1b", 0, 0.5, 0], ["In", "2n", 0.0477, 0.5, 0.3085], ["In", "2n", 0.3088, 0.5, 0.8437]], "relaxed_in": "r²SCAN", "starting_structure": "a calculated one from the Alexandria database"}, "values": {"filled_shells": {"La 5d": {"electrons_per_atom": 2.1, "centre_eV": -2.38, "lower_mark_eV": -5.4, "upper_mark_eV": -0.3}, "La 4f": {"electrons_per_atom": 0.2, "centre_eV": -1.8, "lower_mark_eV": -4.2, "upper_mark_eV": -0.2}, "Pt 5d": {"electrons_per_atom": 8.9, "centre_eV": -3.45, "lower_mark_eV": -4.5, "upper_mark_eV": -2.4}, "In 5s": {"electrons_per_atom": 1.2, "centre_eV": -5.3, "lower_mark_eV": -7.3, "upper_mark_eV": -2.3}, "In 5p": {"electrons_per_atom": 1.9, "centre_eV": -2.01, "lower_mark_eV": -5.6, "upper_mark_eV": -0.4}}, "states_at_the_fermi_level_per_eV_per_atom": 0.7, "mean_states_per_eV_per_atom_in_ranges_from_the_fermi_level": {"−1.5 to 0 eV": 0.64, "−0.3 to 0 eV": 0.62, "0 to 0.3 eV": 0.72, "0 to 1.5 eV": 0.65}, "shares_at_the_fermi_level_percent": {"La 5d": 46, "In 5p": 34, "La 4f": 5, "Pt 5d": 3, "In 5s": 3, "the rest": 9}, "states_at_the_fermi_level_per_eV_per_atom_of_its_element": {"La 5d": 0.88, "La 4f": 0.1, "Pt 5d": 0.13, "In 5s": 0.045, "In 5p": 0.51}}, "ground_state": {"method": "r²SCAN", "program": "our DFT code", "energy_above_hull_meV_per_atom": 84, "magnetic_order": "none"}, "notes_on_the_results": {"notes": ["Within 1.5 eV of the Fermi level the density of states, per eV and atom and averaged over about 0.1 eV, is highest (0.89) at the upper end of that range. Within 1.5 eV of the Fermi level it is lowest (0.51) at +0.75 eV."]}, "run_times": {"this_property": ["Our DFT code, r²SCAN single point with density of states (11 atoms, 180 k-points, 1,071-point k-mesh for the density of states): 85 s on 16 vCPUs (Intel Xeon)."]}}